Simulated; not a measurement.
{"series": "Ions by the loss of NEt2 from MH(NEt2)2, in the gas", "what_changes": "the central atom, M", "about": "These values are gathered from the members' own records, and the series may have further members that aren't given here. A pair of members is compared in the methods that have both. The methods disagree on it if two put it in opposite orders, each by more than any stated margin, and it's otherwise too close to tell if one is within that margin. Signs are counted likewise. A percentage is null where the mean size is within the margin. Agreement between methods doesn't show that they're right.", "quantities": [{"quantity": "the threshold at 0 K of dissociative attachment, with the electron on what is lost, in eV", "methods_and_checks": ["A threshold is the least energy that an electron has to bring for the parts at rest, with no barrier or resonance calculated, and a negative one means that the step gives out energy. Single points in PySCF, in a triple-zeta basis with diffuse functions (quadruple zeta for CCSD(T)), on ωB97X-D3(BJ) structures, with a shared spin–orbit shift and, unless the value is vertical, zero-point energy. A member may never have been made. Each ion has the lowest form that any start reached. Other isomers weren't searched for, and may lie lower. Thresholds of attachment aren't checked against measurements."], "members": [{"member": "e⁻ + SiH(NEt2)2 → SiH(NEt2) + NEt2⁻", "ωB97M-V": 1.38, "PBE0-D3(BJ)": 1.64, "r²SCAN-D4": 1.6, "B2GP-PLYP-D3(BJ)": 1.54}, {"member": "e⁻ + PH(NEt2)2 → PH(NEt2) + NEt2⁻", "ωB97M-V": 2.16, "PBE0-D3(BJ)": 2.07, "r²SCAN-D4": 1.84, "B2GP-PLYP-D3(BJ)": 2.09}, {"member": "e⁻ + AsH(NEt2)2 → AsH(NEt2) + NEt2⁻", "ωB97M-V": 1.55, "PBE0-D3(BJ)": 1.51, "r²SCAN-D4": 1.31, "B2GP-PLYP-D3(BJ)": 1.56}], "agreement": {"margin": 0.05, "all methods": {"on_each_member's_sign": {"agree": 3, "disagree": 0}, "on_each_pair's_order": {"agree": 2, "disagree": 1}}, "PBE0-D3(BJ) against ωB97M-V": {"on_each_member's_sign": {"agree": 3, "disagree": 0}, "on_each_pair's_order": {"agree": 2, "disagree": 1}, "mean_difference": 0.0433, "mean_absolute_difference_as_percent_of_the_mean_size": 7.7, "mean_absolute_difference_in_changes_between_members_as_percent_of_their_mean_size": 44.9}, "r²SCAN-D4 against ωB97M-V": {"on_each_member's_sign": {"agree": 3, "disagree": 0}, "on_each_pair's_order": {"agree": 2, "disagree": 1}, "mean_difference": -0.113, "mean_absolute_difference_as_percent_of_the_mean_size": 15.3, "mean_absolute_difference_in_changes_between_members_as_percent_of_their_mean_size": 69.2}, "B2GP-PLYP-D3(BJ) against ωB97M-V": {"on_each_member's_sign": {"agree": 3, "disagree": 0}, "on_each_pair's_order": {"agree": 2, "disagree": 0, "too_close_to_tell": 1}, "mean_difference": 0.0333, "mean_absolute_difference_as_percent_of_the_mean_size": 4.7, "mean_absolute_difference_in_changes_between_members_as_percent_of_their_mean_size": 29.5}}}, {"quantity": "the threshold at 0 K of dissociative ionisation, in eV", "methods_and_checks": ["A threshold is the least energy that an electron has to bring for the parts at rest, with no barrier or resonance calculated, and a negative one means that the step gives out energy. Single points in PySCF, in a triple-zeta basis with diffuse functions (quadruple zeta for CCSD(T)), on ωB97X-D3(BJ) structures, with a shared spin–orbit shift and, unless the value is vertical, zero-point energy. A member may never have been made. Each ion has the lowest form that any start reached. Other isomers weren't searched for, and may lie lower. The check that follows covers only the members that are marked as within it. On 16 measured thresholds of dissociative ionisation (of halomethanes, three hydrides and three carbonyls), ωB97M-V is off by a mean of 0.25 eV (2.1%), which passes the limit of 3% that was set beforehand, as do its trends."], "members": [{"member": "e⁻ + SiH(NEt2)2 → SiH(NEt2)⁺ + NEt2 + 2 e⁻", "ωB97M-V": 9.9, "PBE0-D3(BJ)": 9.86, "r²SCAN-D4": 9.73, "B2GP-PLYP-D3(BJ)": 9.91}, {"member": "e⁻ + PH(NEt2)2 → PH(NEt2)⁺ + NEt2 + 2 e⁻", "ωB97M-V": 9.26, "PBE0-D3(BJ)": 9.23, "r²SCAN-D4": 9.02, "B2GP-PLYP-D3(BJ)": 9.2}, {"member": "e⁻ + AsH(NEt2)2 → AsH(NEt2)⁺ + NEt2 + 2 e⁻", "ωB97M-V": 8.8, "PBE0-D3(BJ)": 8.71, "r²SCAN-D4": 8.52, "B2GP-PLYP-D3(BJ)": 8.71}], "agreement": {"margin": 0.05, "all methods": {"on_each_member's_sign": {"agree": 3, "disagree": 0}, "on_each_pair's_order": {"agree": 3, "disagree": 0}}, "PBE0-D3(BJ) against ωB97M-V": {"on_each_member's_sign": {"agree": 3, "disagree": 0}, "on_each_pair's_order": {"agree": 3, "disagree": 0}, "mean_difference": -0.0533, "mean_absolute_difference_as_percent_of_the_mean_size": 0.6, "mean_absolute_difference_in_changes_between_members_as_percent_of_their_mean_size": 5.5}, "r²SCAN-D4 against ωB97M-V": {"on_each_member's_sign": {"agree": 3, "disagree": 0}, "on_each_pair's_order": {"agree": 3, "disagree": 0}, "mean_difference": -0.23, "mean_absolute_difference_as_percent_of_the_mean_size": 2.5, "mean_absolute_difference_in_changes_between_members_as_percent_of_their_mean_size": 10.0}, "B2GP-PLYP-D3(BJ) against ωB97M-V": {"on_each_member's_sign": {"agree": 3, "disagree": 0}, "on_each_pair's_order": {"agree": 3, "disagree": 0}, "mean_difference": -0.0467, "mean_absolute_difference_as_percent_of_the_mean_size": 0.6, "mean_absolute_difference_in_changes_between_members_as_percent_of_their_mean_size": 9.1}}}, {"quantity": "the threshold at 0 K of dissociative attachment, with the electron on what remains, in eV", "methods_and_checks": ["A threshold is the least energy that an electron has to bring for the parts at rest, with no barrier or resonance calculated, and a negative one means that the step gives out energy. Single points in PySCF, in a triple-zeta basis with diffuse functions (quadruple zeta for CCSD(T)), on ωB97X-D3(BJ) structures, with a shared spin–orbit shift and, unless the value is vertical, zero-point energy. A member may never have been made. Each ion has the lowest form that any start reached. Other isomers weren't searched for, and may lie lower. Thresholds of attachment aren't checked against measurements."], "members": [{"member": "e⁻ + SiH(NEt2)2 → SiH(NEt2)⁻ + NEt2", "ωB97M-V": 2.04, "PBE0-D3(BJ)": 2.01, "r²SCAN-D4": 1.91, "B2GP-PLYP-D3(BJ)": 2.19}, {"member": "e⁻ + PH(NEt2)2 → PH(NEt2)⁻ + NEt2", "ωB97M-V": 2.07, "PBE0-D3(BJ)": 2.0, "r²SCAN-D4": 1.8, "B2GP-PLYP-D3(BJ)": 2.12}, {"member": "e⁻ + AsH(NEt2)2 → AsH(NEt2)⁻ + NEt2", "ωB97M-V": 1.27, "PBE0-D3(BJ)": 1.22, "r²SCAN-D4": 1.05, "B2GP-PLYP-D3(BJ)": 1.36}], "agreement": {"margin": 0.05, "all methods": {"on_each_member's_sign": {"agree": 3, "disagree": 0}, "on_each_pair's_order": {"agree": 2, "disagree": 0, "too_close_to_tell": 1}}, "PBE0-D3(BJ) against ωB97M-V": {"on_each_member's_sign": {"agree": 3, "disagree": 0}, "on_each_pair's_order": {"agree": 2, "disagree": 0, "too_close_to_tell": 1}, "mean_difference": -0.05, "mean_absolute_difference_as_percent_of_the_mean_size": 2.8, "mean_absolute_difference_in_changes_between_members_as_percent_of_their_mean_size": 5.0}, "r²SCAN-D4 against ωB97M-V": {"on_each_member's_sign": {"agree": 3, "disagree": 0}, "on_each_pair's_order": {"agree": 2, "disagree": 0, "too_close_to_tell": 1}, "mean_difference": -0.207, "mean_absolute_difference_as_percent_of_the_mean_size": 11.5, "mean_absolute_difference_in_changes_between_members_as_percent_of_their_mean_size": 17.5}, "B2GP-PLYP-D3(BJ) against ωB97M-V": {"on_each_member's_sign": {"agree": 3, "disagree": 0}, "on_each_pair's_order": {"agree": 2, "disagree": 0, "too_close_to_tell": 1}, "mean_difference": 0.0967, "mean_absolute_difference_as_percent_of_the_mean_size": 5.4, "mean_absolute_difference_in_changes_between_members_as_percent_of_their_mean_size": 12.5}}}]}